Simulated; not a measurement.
{"formula": "Ba3Co10O17", "space_group": "R-3m", "property": "a calculation that gave no result", "of": {"calculation": "relaxation and ground state"}, "method": {"name": "r²SCAN+U (U = 2.3 eV on Co)", "program": "dft"}, "structure": {"cell": {"a": 5.69, "c": 35.937}, "sites": [["Ba", "3a", 0, 0, 0], ["Ba", "6c", 0, 0, 0.4015], ["Co", "3b", 0, 0, 0.5], ["Co", "6c", 0, 0, 0.0881], ["Co", "6c", 0, 0, 0.2315], ["Co", "6c", 0, 0, 0.306], ["Co", "9d", 0.5, 0, 0.5], ["O", "6c", 0, 0, 0.14], ["O", "9e", 0.5, 0, 0], ["O", "18h", 0.154, 0.846, 0.197], ["O", "18h", 0.1544, 0.8456, 0.7356]], "relaxed_in": null, "starting_structure": "a measured one from the Crystallography Open Database"}, "notes_on_the_results": {"notes": ["It was stopped before it finished."]}, "run_times": {"relaxation_and_ground_state": ["The learned potential PET-OMat, first guess at the structure, which DFT may not use (30 atoms): 8 s on 4 vCPUs (Intel Xeon).", "r²SCAN+U single point, 6 runs (30 atoms): from 19 s (50 k-points, light settings) to 9.2 min (32 k-points, spin-polarised) on 4 vCPUs (AMD EPYC), summing to 18 min.", "r²SCAN+U single point, 18 runs (spin-polarised): from 11 s (30 atoms, 50 k-points, light settings) to 6.6 min (60 atoms, 32 k-points, light settings) on 16 vCPUs (AMD EPYC), summing to 42 min.", "r²SCAN+U search for the lowest filling of the orbitals, 2 runs (30 atoms, 16 k-points, spin-polarised, light settings): 13 to 39 min each on 16 vCPUs (AMD EPYC).", "r²SCAN+U single point (30 atoms, 32 k-points, spin-polarised): 7.9 min on 4 vCPUs (AMD EPYC).", "r²SCAN+U single point, 32 runs (spin-polarised): from 2.2 min (30 atoms, 50 k-points, light settings) to 40 min (60 atoms, 25 k-points, light settings) on 16 vCPUs (AMD EPYC), summing to 4.7 h.", "r²SCAN+U single point (60 atoms, 64 k-points, spin-polarised, light settings): 82 min on 32 vCPUs (AMD EPYC).", "r²SCAN+U relaxation, 7 runs (30 atoms, spin-polarised): from 55 s (324 k-points, 2 steps) to 83 min (288 k-points, 19 steps) on 16 vCPUs (AMD EPYC), summing to 3.5 h.", "r²SCAN+U relaxation, 3 runs (60 atoms, 98 k-points, spin-polarised): from 43 min (21 steps) to 85 min (25 steps) on 32 vCPUs (AMD EPYC), summing to 3.1 h.", "r²SCAN+U single point, with its SCF unconverged, 3 runs (spin-polarised): from 4.8 min (30 atoms, 32 k-points) to 34 min (30 atoms, 324 k-points) on 16 vCPUs (AMD EPYC), summing to 60 min.", "r²SCAN+U single point, with its SCF unconverged (60 atoms, 169 k-points, spin-polarised): 1.9 h on 32 vCPUs (AMD EPYC).", "r²SCAN+U relaxation, with its SCF unconverged, 5 runs (spin-polarised): from 13 min (30 atoms, 100 k-points) to 72 min (60 atoms, 70 k-points) on 16 vCPUs (AMD EPYC), summing to 2.6 h.", "r²SCAN+U relaxation, with its SCF unconverged, 2 runs (60 atoms, 98 k-points, spin-polarised): 35 to 57 min each on 32 vCPUs (AMD EPYC).", "r²SCAN+U relaxation (30 atoms, 100 k-points, spin-polarised, 21 steps): 2.3 h on 32 vCPUs (AMD EPYC).", "r²SCAN+U relaxation, unconverged (30 atoms, 100 k-points, spin-polarised, 30 steps): 3.3 h on 32 vCPUs (AMD EPYC).", "r²SCAN+U relaxation, out of memory, 2 runs (spin-polarised): 12 s (30 atoms, 196 k-points) and 14 s (60 atoms, 98 k-points) on 32 vCPUs (AMD EPYC).", "Together these used 645 vCPU-hours."]}}